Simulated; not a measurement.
{"formula": "K3IBrCl", "space_group": "P2_1/m", "property": "electric field gradients and quadrupole couplings", "method": {"name": "r²SCAN+rVV10", "program": "dft", "known_error": "In our tests on 74 crystals, 83 quadrupole couplings of various elements lay typically 10% from the measured ones, and within 25% four times in five, though small ones can be far off."}, "notes": ["The gradients are for atoms at rest. Vzz is the tensor's principal value of largest size. A coupling is the size of eQVzz/h, for the isotope's tabulated quadrupole moment Q (Stone, IAEA, INDC(NDS)-0833, 2021). A site's number counts its element's sites in the structure's order.", "Spin–orbit coupling is left out, which can move the gradients at and beside I. In our tests it moved some heavy elements' by next to nothing, and Bi's in Bi₂Se₃ by over half.", "The remaining notes are on the crystal's structure and ground state.", "The gap of a halide in r²SCAN+rVV10 is typically 25 to 35% too narrow, by our tests.", "With spin–orbit coupling a gap in r²SCAN+rVV10 is usually too narrow, so it needn't be nearer the real one than the gap without."], "caution": "Some of these results are doubtful; see the notes after them.", "structure": {"cell": {"a": 8.033, "b": 4.616, "c": 12.138, "beta": 102.35}, "sites": [["K", "2e", 0.043, 0.25, 0.1621], ["K", "2e", 0.2335, 0.25, 0.5077], ["K", "2e", 0.5618, 0.25, 0.1654], ["I", "2e", 0.6493, 0.25, 0.6908], ["Br", "2e", 0.2358, 0.25, 0.9516], ["Cl", "2e", 0.87, 0.25, 0.3597]], "relaxed_in": "r²SCAN+rVV10", "starting_structure": "a calculated one from the Alexandria database"}, "values": {"sites": {"K1": {"Vzz_1e21_V_per_m2": -1.27, "asymmetry": 0.05, "isotope": "39K", "quadrupole_coupling_size_MHz": 1.85, "highest_NQR_line_MHz": 0.926}, "K2": {"Vzz_1e21_V_per_m2": -0.38, "asymmetry": 0.38, "isotope": "39K", "quadrupole_coupling_size_MHz": 0.548, "highest_NQR_line_MHz": 0.281}, "K3": {"Vzz_1e21_V_per_m2": -1.14, "asymmetry": 0.18, "isotope": "39K", "quadrupole_coupling_size_MHz": 1.66, "highest_NQR_line_MHz": 0.837}, "I": {"Vzz_1e21_V_per_m2": 1.66, "asymmetry": 0.05, "isotope": "127I", "quadrupole_coupling_size_MHz": 27.7, "highest_NQR_line_MHz": 8.29}, "Br": {"Vzz_1e21_V_per_m2": 1.72, "asymmetry": 0.83, "isotope": "79Br", "quadrupole_coupling_size_MHz": 12.9, "highest_NQR_line_MHz": 7.14}, "Cl": {"Vzz_1e21_V_per_m2": -0.77, "asymmetry": 0.51, "Vzz_axis": "along b", "isotope": "35Cl", "quadrupole_coupling_size_MHz": 1.53, "highest_NQR_line_MHz": 0.797}}}, "ground_state": {"method": "r²SCAN+rVV10", "program": "dft", "energy_above_hull_meV_per_atom": 31, "magnetic_order": "none"}, "notes_on_the_results": {"notes": ["By Löwdin's projections, Cl's p orbital along the axis of Vzz holds 1.95 electrons, and the two across it 1.94 each on average. These counts move charge from anions to cations, so they compare only between sites with like neighbours, and to about 0.03 electron. In our tests an imbalance of under 0.2 electron followed the gradient poorly.", "Where the asymmetry is near 1, Vzz's sign and axis say little."]}, "run_times": {"this_property": ["r²SCAN+rVV10 single point with electric field gradients (12 atoms, 96 k-points): 13 s on 16 vCPUs (Intel Xeon).", "r²SCAN+rVV10 single point (12 atoms, 96 k-points): 16 s on 16 vCPUs (Intel Xeon).", "Together these used 7.7 vCPU-minutes."]}}